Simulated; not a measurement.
{"formula": "La2O2(SO4)", "space_group": "C2/c", "property": "relaxed structure and ground state", "method": {"name": "r²SCAN", "program": "dft", "in_general": "The crystal is relaxed with density functional theory in a plane-wave PAW code, using r²SCAN, a meta-GGA functional, with spin. DFT starts from a learned potential's guess (PET-MAD or PET-OMat) where that lies near the starting structure, and from the starting structure too where the guess goes far. A few collinear magnetic orders are tried wherever a moment survives, and the relaxation keeps the starting symmetry unless such an order lowers it. All this is at 0 K, for perfectly ordered crystals, without zero-point energy, spin–orbit coupling, a Hubbard U or long-range dispersion forces."}, "values": {"volume_Å3_per_atom": 13.77, "density_g_per_cm3": 5.44, "formation_energy_eV_per_atom": -2.959, "cohesive_energy_eV_per_atom": 6.05, "band_gap_eV": 5.29, "least_direct_gap_eV": 5.49, "magnetic_order": "none"}, "structure": {"cell": {"a": 14.409, "b": 4.288, "c": 8.389, "beta": 107.05}, "sites": [["La", "8f", 0.1673, 0.0057, 0.0836], ["S", "4e", 0, 0.442, 0.25], ["O", "8f", 0.001, 0.2387, 0.3941], ["O", "8f", 0.0888, 0.3657, 0.7931], ["O", "8f", 0.2473, 0.4869, 0.6236]], "relaxed_in": "r²SCAN", "starting_structure": "a calculated one from the Materials Project", "before_relaxation": {"space_group": "C2/c", "cell": {"a": 14.371, "b": 4.28, "c": 8.373, "beta": 107.07}, "sites": [["La", "8f", 0.1673, 0.0059, 0.0836], ["S", "4e", 0, 0.442, 0.25], ["O", "8f", 0.0009, 0.2387, 0.3939], ["O", "8f", 0.0887, 0.3661, 0.7932], ["O", "8f", 0.2473, 0.4868, 0.6236]]}}, "notes_on_the_results": {"notes": ["Relaxed La₂O₂(SO₄): space group C2/c, 18 atoms in the primitive cell, 13.77 Å³ per atom, 5.44 g/cm³", "Neighbours: La has 8 O at 2.38 to 2.84 Å [1 more O at 3.40 Å]. S has 4 O (2 at 1.47 and 2 at 1.49 Å). O1 has 1 S at 1.49 Å and 2 La at 2.67 and 2.68 Å. O2 has 1 S at 1.47 Å and 2 La at 2.83 and 2.84 Å. O3 has 4 La at 2.38 to 2.44 Å. The shortest La–La distance is 3.74 Å.", "Formation energy: −2.959 eV per atom, from double hcp La (space group P6_3/mmc), orthorhombic S₈ (space group Fddd) and O₂ molecules.", "Magnetism: no moments survive from a start with parallel spins.", "Band gap (r²SCAN): 5.29 eV, indirect, from a point near k = (0.55, 0.3, −0.4) to Γ. The least direct gap is 5.49 eV, at Γ. Here k is in the reciprocal axes of the conventional cell."]}, "run_times": {"this_calculation": ["r²SCAN single point (18 atoms, 36 k-points, spin-polarised): 12 s on 4 vCPUs (AMD EPYC).", "r²SCAN single point (18 atoms, 200 k-points): 8 s on 16 vCPUs (AMD EPYC).", "r²SCAN relaxation (18 atoms, 36 k-points, 6 steps): 7 s on 16 vCPUs (AMD EPYC).", "r²SCAN single point with band energies (18 atoms, 36 k-points, bands at 99 k-points): 11 s on 16 vCPUs (AMD EPYC).", "r²SCAN single point with band energies (18 atoms, 36 k-points, bands at 35 k-points): 16 s on 4 vCPUs (AMD EPYC).", "Together these used 8.8 vCPU-minutes."]}}